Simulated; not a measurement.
{"title": "Diffusion of Sn through IrAl, by Ir vacancies", "series": ["Guests in IrAl, on the Ir site", "Sn in intermetallic compounds, on a host atom's site"], "method": "Plane-wave PAW DFT in our DFT code, in a neutral periodic cell of the ideal crystal, of fixed size, at 0 K, with no zero-point energy or spin–orbit coupling. The learned potential PET-OMat-S 1.0 proposed starting structures, and gives none of the values. r²SCAN relaxed them with quicker settings: a 2×2×2 k-mesh, a smearing of 0.2 eV, coarser grids, larger cores for a host's late metals, and plane waves that fade out around 390 eV. r²SCAN's energies are single points at those structures, on a 5×5×5 mesh (interpolated from a coarser one) with that cutoff at 570 eV and a search for lower electronic and magnetic states, and are extrapolated from a smearing of 0.1 eV to none. PBEsol, RPBE and optB86b-vdW gave single points on the coarse mesh, with spin only where r²SCAN has moments and with those structures stretched to each one's own lattice, and take r²SCAN's correction for the mesh.", "search": "The potential found 10 forms and tried 69 paths between them. r²SCAN then made 10 relaxations, screened the saddles that could matter by single points, and made 6 climbing-image elastic bands, from bent starts. No saddle's vibrations were calculated. The search allows one vacancy, within 5.4 Å of the guest, and at most one host atom on a wrong site, so it leaves out clusters of vacancies. This is diffusion through the perfect lattice, while in a real film grain boundaries are often much faster.", "definitions": "The migration barrier is the highest saddle of the lowest path found on which the guest can travel without end, over the defect's lowest form. The pair has to travel as a whole, so the vacancy must also get round the guest, or leave it and come back. A binding energy is positive where the two attract. The activation energies are the highest saddle over the lone guest on its site, with and without the cost of making the vacancy, and hold at low temperature while few guests are paired. But where a vacancy costs less than the binding energy, most guests on these sites are paired in equilibrium, so the one with equilibrium vacancies counts from the pair, and equals the migration barrier. Clusters aren't allowed for. A guest that prefers another sort of site has to pay that difference too. A removed host atom joins its own pure element (face-centred cubic Ir; face-centred cubic Al), so energies for different sites aren't for one equilibrium. A relaxation volume is by how much the defect would swell a free crystal, and directions are on the conventional cell's three axes.", "known_errors": "Against measurements, the main method's activation energies with equilibrium vacancies, taken at a pure element's chemical potential or midway between the two and not at these records' narrower limits, were 51% off on average (2.25 eV, and at worst 101% too high, for Mo in MoSi₂) for 10 cases in TiC, ZrC, NbC, NiAl, MoSi₂, TiSi₂, CoSi₂ and TiN, and 9 were too high. That misses our mark for the values. The other functionals erred alike. The cell's size and the search's limits explain a part. The rest, which wasn't tested, is probably that real samples are off stoichiometry, and diffuse by clusters of defects or along boundaries. So diffusion in a real film may be many decades faster. The barrier wasn't checked apart from the other terms. In tests, a final mesh 1.6 times as dense moved 9 barriers by 0.01 eV on average (0.4% of their size, and 0.03 eV at most), and 21 vacancies' formation energies by 0.03 eV on average (1.4% of their size, and 0.13 eV at most). Cells of twice the size moved 14 barriers by 0.09 eV on average (3.0% of their size, and 0.39 eV at most), and 12 vacancies' formation energies by 0.07 eV on average (2.3% of their size, and 0.29 eV at most). VASP in our DFT code's place moved 7 barriers by 0.01 eV on average (0.3% of their size, and 0.02 eV at most), and 4 vacancies' formation energies by 0.01 eV on average (0.3% of their size, and 0.02 eV at most). The search can miss a lower path or form. Of 53 routes that a test searched again, twice as hard and with other potentials, 4 ended with a saddle or a resting form over 0.1 eV lower, and 2 with one that much higher, by up to 23% of the barrier. Binding energies are less sure in proportion. The denser mesh moved 7 of them by 0.03 eV on average (9% of their size, and 0.06 eV at most), and the larger cells moved 10 by 0.04 eV (10%, and 0.14 eV at most).", "doubts": ["Some of these results are doubtful; see the notes after them."], "host": {"name": "IrAl", "structure": "CsCl type", "space_group": "Pm-3m (221)", "r²SCAN lattice constants, Å": [2.994, 2.994, 2.994], "r²SCAN bulk modulus, GPa": 250, "supercell": "108 sites, at least 12.7 Å from their images", "formation energy, eV per atom": {"r²SCAN": -1.04, "PBEsol": -0.93, "RPBE": -0.92, "optB86b-vdW": -0.93}, "r²SCAN mean Bader charges, e": {"Ir": -2.33, "Al": 2.33}}, "values": {"vacancy's formation energy, eV": {"against pure Ir": {"r²SCAN": 0.61, "PBEsol": 0.62, "RPBE": 0.56, "optB86b-vdW": 0.57}}, "binding energy of the lowest pair, eV": {"r²SCAN": 0.36, "PBEsol": 0.2}, "activation energy at a fixed concentration of vacancies, eV": {"r²SCAN": 3.99, "PBEsol": 3.92, "RPBE": 3.51, "optB86b-vdW": 3.62}, "r²SCAN binding energy of a pair 5.19 Å apart, eV": 0.36, "the path's highest hop that moves the guest": {"in which": "an atom of Ir moves 2.94 Å, an atom of Al moves 2.64 Å and the guest moves 2.28 Å", "its top over the lowest pair, eV": {"r²SCAN": 4.34, "PBEsol": 4.12, "RPBE": 3.65, "optB86b-vdW": 3.73}}, "directions": "That barrier is for travel in all three dimensions."}, "the lowest form, in r²SCAN": {"form": "The guest is on a site of Al, 0.25 Å from its centre. Empty or shared site: Ir (2.3 Å from the guest). An atom of Al (2.8 Å from the guest) stands on a site of Ir.", "guest's nearest atoms' distances, Å": {"Ir": [2.6, 2.6, 2.6, 2.74, 2.74, 2.81], "Al": [2.77, 2.87, 2.87, 2.87, 3.16, 3.19, 3.19]}, "guest's Bader charge, e": 0.7, "guest's Bader volume, Å³": 15.5, "guest's moment, μB": 0.0, "relaxation volume, Å³": 4.2, "atoms around the guest (x y z from it, Å)": "Ir -1.38 1.71 -1.38; Ir -1.35 -1.39 1.73; Ir 1.73 -1.39 -1.36; Ir -1.38 1.68 1.67; Ir 1.67 1.67 -1.38; Al 1.69 -1.40 1.69; Ir 1.64 1.58 1.64; Al -2.86 0.10 0.11; Al 0.11 0.10 -2.86; Al 0.07 -2.87 0.07; Al 0.15 3.16 0.15; Al 3.18 0.17 0.11; Al 0.11 0.17 3.18"}, "the highest saddle, in r²SCAN": {"on a hop in which": "an atom of Ir moves 2.94 Å, an atom of Al moves 2.64 Å and the guest moves 2.28 Å", "guest's nearest atoms' distances, Å": {"Ir": [2.67, 2.67, 2.77, 3.36, 3.44, 3.45], "Al": [2.67, 2.67, 2.8, 2.88, 2.88, 2.89, 2.9, 3.08]}, "guest's Bader charge, e": 0.09, "guest's Bader volume, Å³": 18.5, "guest's moment, μB": 0.0, "relaxation volume, Å³": 14.4, "atoms around the guest (x y z from it, Å)": "Ir 0.52 2.60 0.24; Ir -2.61 -0.52 0.23; Al 2.03 1.16 -1.29; Al -1.16 -2.04 -1.28; Ir 0.42 -0.42 -2.70; Al -1.98 1.97 -0.21; Al 1.94 1.11 1.81; Al -1.11 -1.94 1.81; Al -1.29 1.29 2.23; Al 1.85 -1.85 -1.24; Al 1.80 -1.80 1.73; Ir 0.40 -0.40 3.31; Ir 3.41 -0.37 0.29; Ir 0.37 -3.41 0.29"}, "path": {"about": "Energies here are r²SCAN's with the quicker settings, over form A, which is the lowest with the final ones. These hops can be repeated without end, and each round advances the guest by 2.12 Å along [0 1 -1] on average.", "forms": {"A": {"energy, eV": 0.0, "form": "The guest is on a site of Al, 0.25 Å from its centre. Empty or shared site: Ir (2.3 Å from the guest). An atom of Al (2.8 Å from the guest) stands on a site of Ir."}, "B": {"energy, eV": -0.04, "form": "The guest is on a site of Ir, 0.17 Å from its centre. Empty site: Ir (5.0 Å from the guest)."}, "C": {"energy, eV": 0.06, "form": "The guest is on a site of Ir, 0.06 Å from its centre. Empty site: Ir (4.2 Å from the guest)."}}, "hops": [{"from": "B", "to": "A", "in which": "an atom of Ir moves 2.94 Å, an atom of Al moves 2.64 Å and the guest moves 2.28 Å", "top, eV": 4.44}, {"from": "A", "to": "C", "in which": "an atom of Al moves 2.44 Å and the guest moves 2.29 Å", "top, eV": 0.95}, {"from": "C", "to": "A", "in which": "an atom of Al moves 2.44 Å and the guest moves 2.29 Å", "top, eV": 0.95}, {"from": "A", "to": "A", "in which": "an atom of Al moves 2.54 Å and an atom of Al moves 2.54 Å", "top, eV": 1.84}, {"from": "A", "to": "B", "in which": "an atom of Ir moves 2.94 Å, an atom of Al moves 2.64 Å and the guest moves 2.28 Å", "top, eV": 4.44}]}, "notes_on_the_results": {"doubts": ["In r²SCAN this ideal crystal would gain by forming vacancies at any chemical potentials, so a real one probably differs from it, and nothing is given for an equilibrium.", "In r²SCAN the guest and a vacancy on the Ir sites still attract by 0.36 eV when 5.19 Å apart. If that comes from the cell's size, that site's solution, binding and activation energies are off by up to as much.", "The host's atoms are arranged otherwise in the lowest pair than round the lone vacancy. The other methods take r²SCAN's choice for each, which may itself make their binding energies differ."]}, "run_times": ["r²SCAN relaxation of the perfect supercell, in our DFT code (108 atoms): 48 s on 16 vCPUs (AMD EPYC).", "r²SCAN single points at the full cutoff, on the fine mesh with a search for lower electronic states, and on the coarse mesh, in our DFT code, 6 runs (107 to 108 atoms): 35 to 51 s each on one H100.", "single points in PBEsol, RPBE, optB86b-vdW, in our DFT code, 4 runs (107 to 108 atoms): 11 to 19 s each on one H100.", "relaxations of a reference crystal or molecule in each functional, in our DFT code, 8 runs (1 to 4 atoms): 6 to 42 s each on 8 vCPUs (AMD EPYC).", "a search for forms and paths with the learned potential PET-OMat-S 1.0, which only proposes structures (107 atoms): 774 s on 8 vCPUs (AMD EPYC).", "a stretch of the search for the lowest path, which is many r²SCAN relaxations and elastic bands, in our DFT code (107 atoms): 128 s on one H100.", "a search for single sites' forms with the learned potential PET-OMat-S 1.0, which only proposes structures, 2 runs (107 to 108 atoms): 35 to 259 s each on 4 vCPUs (AMD EPYC, Intel Xeon).", "r²SCAN relaxations of one site, in our DFT code, 2 runs (107 to 108 atoms): 35 to 37 s each on 8 vCPUs (AMD EPYC, AMD EPYC 9755)."]}